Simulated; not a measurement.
{"film": "amorphous In–Ga–Zn oxide (In:Ga:Zn = 2:1:2)", "defect": "one H in an oxygen vacancy", "method": "Plane-wave PAW DFT in VASP 6.6.1, with the potentials In_d, Ga_d_GW, Zn, O and H, at 450 eV, in a periodic amorphous cell of about 72 metal atoms, made self-consistent at the one k-point (¼, ¼, ¼). Each run begins with a rough one in PBEsol, which in a charged cell gives a BRMIX warning, as it starts from neutral atoms. Every run is a single point at a structure that r²SCAN relaxed in our DFT code, in a cell that a learned potential had quenched. A defect's structure is a minimum from a search about one site. It needn't be the lowest there, nor its charge the stable one. The cell has one defect for about 100 O, and a uniform background cancels any charge. Its O are matched to the perfect film's by the least movement, which also names any vacant site, and a distance from the defect is from the nearest of that site and its H. r²SCAN and LAK are meta-GGAs, and HSE06 is a screened hybrid. A shift is a core electron's binding energy, as XPS sees it, less its element's mean in the perfect cell. An initial-state shift has no hole, and is that of the depth of r²SCAN's 1s level, for the metals too. A shift with the hole comes from the cost in total energy of taking an electron from one atom's O 1s, In 3d, Ga 2p or Zn 2p shell and out of the cell, while the valence electrons relax, without spin, and the atoms and the other core electrons are held. That cost less the 1s level's depth is set against its mean over eight O, or two atoms of that metal, drawn at random from the perfect cell, and the difference is added to the initial-state shift. A defect's cell is aligned with the perfect one on the levels of the half of the atoms that lie furthest from the defect. The atoms described are any hydroxyl's O, the nearest metal to any H on metal and, where electrons are trapped, the nearby metal or pair of metals whose spheres gain most s electrons in r²SCAN. Beside an H, those must also match the metals that hold the electrons in our DFT code. If that leaves no O or no metal, the most changed one is added, which is that within 4 Å whose 1s level the defect moves most, up or down. In, Ga and Zn count as bonded to O within 2.65, 2.35 and 2.5 Å, and to H within 2.45, 2.2 and 2.25, and H to O within 1.3.", "film's_making": "The film is modelled by 7 cubic, periodic and stoichiometric cells of 161 atoms, with no surface and no hydrogen of their own. A learned potential cooled each from a melt, at 10 K/ps from 1,900 to 700 K, at no pressure. 1 more of this film's cells was dropped for beginning to crystallise. r²SCAN relaxed the cells to zero pressure, though a cube keeps a shear stress of about 1 GPa, and aged them: it put a vacancy (neutral, and +2) or a proton at each O, or a hydride beside each metal atom, relaxed, undid that and relaxed again, and kept any form that was over 0.04 eV lower with no O–O or metal–metal bond. A wider search can still find lower ones. A sputtered or ALD film isn't made so, and its structure may differ.", "known_errors": "An initial-state shift can have the wrong sign beside a defect: in our first 450 or so defects, r²SCAN's hole added 0.4 to 1.0 eV at a hydroxyl, and took 0.3 to 1.0 eV from a metal with trapped electrons, 0.2 ± 0.1 from a hydride's metal and 0.1 ± 0.2 from an O beside a vacancy. Beside a charged defect that was alone, with no free carriers, the shifts would be roughly 0.2 eV higher for each positive charge and lower for each negative one, which can be 100% of them, and that isn't added. The few drawn atoms leave the zero of the shifts with a hole unsure by about 0.04 eV, or 8% of a shift of 0.5 eV. In five defects' cells, a cutoff of 600 eV or four k-points moved r²SCAN's shifts by at most 0.01 eV, or 2% of their mean size. Between gases, such shifts were within about 5% of those of PySCF with all electrons, though each metal had only two or three gases. No larger cell was tried, and no second code has repeated a film.", "lab_check": "Against hydroxyls' measured O 1s shifts in eight crystalline hydroxides and oxyhydroxides, r²SCAN's were 14% (0.16 eV) off on average, mostly too small, which passes our bar of 25%. LAK's and HSE06's were 12% off. In amorphous InGaZnO₄, ZnGa₂O₄ and ZnAl₂O₄, seven separations of O 1s from a metal's line, less the same in that metal's own oxide, were 92% (0.23 eV) off in r²SCAN, which misses that bar, though the sources themselves scatter by 0.1 to 0.3 eV. The shifts of metal–metal bonds in GaSe and InSe had the right sign and were 33% too small, but are too few for a test. No shift at a vacancy or a hydride was checked.", "series": "XPS shifts: single H atoms in oxygen vacancies in amorphous In–Ga–Zn oxide (In:Ga:Zn = 2:1:2)", "cell": {"name": "cell 4, site 146, from a later search", "atoms_with_no_defect": "In28 Ga14 Zn28 O91", "side_Å": 12.72, "film's_density_g/cm³": 6.03}, "charge": "−1", "hydrogen_is": "H on metal", "metals_about_the_vacant_site_in_the_perfect_film": "InGaZn", "atoms_within_4_Å_of_the_defect_or_described_below,_by_their_numbers_in_this_cell,_xyz_in_Å": "the vacant site: -1.21 -0.53 0.16; H 160: 0.00 0.00 0.00; Ga 40: -1.56 0.79 -0.54; Zn 62: 0.13 -0.53 1.51; In 2: -3.07 -1.32 -0.01; O 118: -0.61 1.18 -2.10; O 80: 2.05 0.41 1.44; Ga 28: 2.40 1.21 -0.22; O 95: -1.36 2.27 0.66; O 139: 0.08 -2.42 1.84; O 83: 2.34 0.15 -1.72; O 99: -2.39 -3.33 0.13; Zn 45: 0.72 0.03 -2.95; O 84: -0.37 0.56 3.07; O 157: -3.34 1.40 -1.23; O 121: 1.24 -2.80 -0.96; O 143: 1.51 2.81 -0.59; Zn 66: -1.77 -3.27 2.09; O 122: -3.79 -1.55 -1.95; Zn 55: 0.32 3.38 0.82; O 135: -3.57 1.02 2.26; Zn 42: 2.85 -1.65 -1.27; Zn 51: -4.22 1.59 0.56; In 27: -1.85 2.09 2.74; Ga 34: 1.07 -3.53 0.68; O 88: -2.82 -2.23 3.28; In 6: 1.66 1.59 3.18; Zn 56: 3.30 -1.17 1.81; Zn 65: -1.19 -4.29 -1.08; O 114: -4.95 -1.70 0.90", "about_this_form": ["In r²SCAN this form's highest filled level lies over the conduction edge or within 0.3 eV of it, so in a larger cell the band may take its electrons.", "Its H is bonded as at charge +1, and metals nearby trap the two further electrons. Except in Ga-rich films with no In, such forms nearly always lie over their site's form at +1 in HSE06, even with the Fermi level at the conduction edge."], "atoms": [{"line": "O 1s of atom 83", "is": "the most changed O within 4 Å", "neighbours_(and_how_many_O_each_metal_has)": "Ga at 1.84 Å (4 O), Zn at 1.92 Å (4 O), Zn at 2.04 Å (4 O), Zn at 2.39 Å (4 O)", "from_the_defect_Å": 2.91, "in_the_perfect_film": "Ga at 1.80 Å (4 O), Zn at 1.89 Å (4 O), Zn at 1.94 Å (4 O)", "moved_from_there_Å": 0.3, "initial-state_shift_in_r²SCAN_eV": 0.37, "of_which_the_change_from_the_perfect_film_eV": 0.52, "shift_with_the_hole_eV": {"r²SCAN": 0.49, "LAK": 0.48, "HSE06": 0.49}}, {"line": "Zn 2p of atom 62", "is": "the nearest metal to an H on metal", "neighbours": "O at 1.92, 1.97 and 2.14 Å; H at 1.61 Å; nearest metal Ga at 2.97 Å", "from_the_defect_Å": 1.61, "in_the_perfect_film": "O at 1.90, 1.92, 1.96 and 2.12 Å; nearest metal In at 3.13 Å", "moved_from_there_Å": 0.23, "initial-state_shift_in_r²SCAN_eV": 0.66, "of_which_the_change_from_the_perfect_film_eV": 0.7, "shift_with_the_hole_eV": {"r²SCAN": 0.31, "LAK": 0.27, "HSE06": 0.28}}, {"line": "In 3d of atom 2", "is": "a metal with a share of the trapped electrons", "neighbours": "O at 2.08, 2.12 and 2.13 Å; nearest metal Ga at 2.65 Å", "from_the_defect_Å": 2.03, "in_the_perfect_film": "O at 2.04, 2.08, 2.09, 2.11 and 2.37 Å; nearest metal Ga at 2.99 Å", "moved_from_there_Å": 0.09, "s_electrons_gained_in_r²SCAN": 0.19, "initial-state_shift_in_r²SCAN_eV": -0.28, "of_which_the_change_from_the_perfect_film_eV": -0.02, "shift_with_the_hole_eV": {"r²SCAN": -0.82, "LAK": -0.84, "HSE06": -0.9}}], "other_atoms_within_4_Å": {"columns": "the atom (and its neighbours), its distance from the defect in Å, its initial-state shift in r²SCAN, and the change in that from the perfect film, in eV", "rows": ["Ga 40 (3 O and 1 H, was 4 O) 1.54 0.17 0.26", "O 118 (InGaZn, was InGaZn2) 2.48 -0.15 -0.29", "O 80 (InGaZn2) 2.54 0.68 -0.17", "Ga 28 (4 O) 2.69 0.26 0.20", "O 95 (InGaZn2) 2.72 0.23 -0.11", "O 139 (InGaZn2) 2.83 0.36 0.15", "O 99 (In2Zn2) 3.04 0.14 -0.01", "Zn 45 (4 O) 3.04 0.21 0.18", "O 84 (In2Zn2) 3.14 0.32 0.01", "O 157 (InGaZn, was In2GaZn) 3.20 -0.28 -0.41", "O 121 (Ga2Zn) 3.21 -0.08 0.23", "O 143 (GaZn3) 3.24 0.45 0.10", "Zn 66 (5 O) 3.39 0.03 0.06", "O 122 (In3) 3.48 -0.78 -0.08", "Zn 55 (4 O) 3.50 0.26 0.15", "O 135 (InZn2) 3.53 -0.42 -0.04", "Zn 42 (4 O) 3.53 -0.25 0.21", "Zn 51 (4 O) 3.71 0.01 0.17", "In 27 (6 O) 3.73 -0.05 0.03", "Ga 34 (4 O) 3.75 -0.06 0.17", "O 88 (InZn2) 3.91 -0.43 0.01", "In 6 (5 O) 3.93 0.49 -0.01", "Zn 56 (4 O) 3.94 0.34 -0.13", "Zn 65 (4 O) 3.95 0.08 0.07", "O 114 (In2Zn) 3.99 -0.29 -0.13"]}, "initial-state_shifts_in_r²SCAN_of_the_cell's_90_O": {"mean_change_from_the_perfect_film_of_the_14_within_4_Å_eV": -0.02, "greatest_eV": {"here": 0.72, "at_the_same_sites_in_the_perfect_film": 0.85}, "number_over_+0.8_eV": {"here": 0, "at_the_same_sites_in_the_perfect_film": 3}}, "rough_addition_to_the_shifts_beside_the_defect_if_it_were_alone,_with_no_background_or_free_carriers,_as_a_point_charge_in_the_film's_calculated_static_permittivity_eV": -0.2, "mean_seconds_for_one_hole_on_16_vCPUs,_with_the_last_two_starting_from_r²SCAN's_orbitals": {"the start in PBEsol": 216, "r²SCAN": 344, "LAK": 449, "HSE06": 2087}, "run_times": ["r²SCAN ground state, with core levels and field gradients, in VASP, 2 runs (161 atoms): 536 to 863 s each on 16 vCPUs (Intel Xeon).", "single points with a core hole in r²SCAN, then LAK, then HSE06, in VASP, 3 runs (161 atoms): 2,343 to 3,513 s each on 16 vCPUs (AMD EPYC, Intel Xeon).", "LAK ground state, with core levels and field gradients, in VASP (161 atoms): 915 s on 16 vCPUs (AMD EPYC).", "HSE06 ground state, with core levels and field gradients, in VASP (161 atoms): 2,482 s on 16 vCPUs (AMD EPYC)."]}